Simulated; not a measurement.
{"formula": "AgCd2GaS4", "space_group": "Pmn2_1", "property": "relaxed structure and ground state", "method": {"name": "rVV10", "program": "VASP 6.6.1", "in_general": "The crystal is relaxed with density functional theory in VASP, a plane-wave PAW code, using rVV10, a nonlocal van der Waals functional, with spin. DFT starts from a learned potential's guess (PET-MAD or PET-OMat) where that lies near the starting structure, and from the starting structure too where the guess goes far. A few collinear magnetic orders are tried wherever a moment survives, and the relaxation keeps the starting symmetry unless such an order lowers it. All this is at 0 K, for perfectly ordered crystals, without zero-point energy, spin–orbit coupling or a Hubbard U. VASP gives the energies, forces and stresses, and our own optimiser moves the atoms and the cell, with the stress corrected for the finite cutoff."}, "structure": {"cell": {"a": 8.249, "b": 7.002, "c": 6.716}, "sites": [["Ag", "2a", 0, 0.1596, 0], ["Cd", "4b", 0.2473, 0.3245, 0.4962], ["Ga", "2a", 0, 0.8227, 0.5005], ["S", "2a", 0, 0.1349, 0.6167], ["S", "2a", 0, 0.8214, 0.1553], ["S", "4b", 0.2341, 0.6748, 0.6137]], "relaxed_in": "rVV10", "starting_structure": "a measured one from the Crystallography Open Database", "before_relaxation": {"space_group": "Pmn2_1", "cell": {"a": 8.139, "b": 6.939, "c": 6.601}, "sites": [["Ag", "2a", 0, 0.161, 0], ["Cd", "4b", 0.2477, 0.3264, 0.4972], ["Ga", "2a", 0, 0.8257, 0.5002], ["S", "2a", 0, 0.1394, 0.6132], ["S", "2a", 0, 0.8222, 0.1461], ["S", "4b", 0.2357, 0.6725, 0.6132]]}}, "values": {"volume_Å3_per_atom": 24.24, "density_g_per_cm3": 4.54, "formation_energy_eV_per_atom": -0.595, "band_gap_eV": 0.79, "least_direct_gap_eV": 0.79, "magnetic_order": "none"}, "measured": ["Measured at an unlisted temperature: a = 8.139 Å, b = 6.939 Å and c = 6.601 Å (Pervukhina et al., Acta Crystallographica E, 2005; COD 2205826). The relaxed volume is 4.0% larger. In the measured cell, the relaxed fractional coordinates put every atom within 0.06 Å of its measured place."], "notes_on_the_results": {"notes": ["Relaxed AgCd₂GaS₄: space group Pmn2_1, 16 atoms in the primitive cell, 24.24 Å³ per atom, 4.54 g/cm³", "Neighbours: Ag has 4 S (1 at 2.58, 1 at 2.59 and 2 at 2.60 Å) [AgS₄ tetrahedron, angles 107 to 115°]. Cd has 4 S (1 at 2.56, 2 at 2.57 and 1 at 2.58 Å) [CdS₄ tetrahedron]. Ga has 4 S at 2.32 Å [GaS₄ tetrahedron]. S1 has 1 Ga at 2.32 Å, 2 Cd at 2.57 Å and 1 Ag at 2.58 Å. S2 has 1 Ga at 2.32 Å, 2 Cd at 2.56 Å and 1 Ag at 2.59 Å. S3 has 1 Ga at 2.32 Å, 2 Cd at 2.57 and 2.58 Å and 1 Ag at 2.60 Å. The shortest Ag–Cd distance is 3.98 Å.", "Formation energy: −0.595 eV per atom, from fcc Ag (space group Fm-3m), hcp Cd (space group P6_3/mmc), α-Ga (space group Cmce) and orthorhombic S₈ (space group Fddd).", "Magnetism: no moments survive from a start with parallel spins.", "Band gap (rVV10): 0.79 eV, direct, at Γ."]}, "run_times": {"this_calculation": ["VASP, rVV10 single point, 3 runs (16 atoms): from 76 s (3×3×3 k-mesh, spin-polarised, light settings) to 2.2 min (64 k-points) on 32 vCPUs (AMD EPYC), summing to 5.4 min.", "The learned potential PET-OMat, finite-difference Hessian to precondition DFT's relaxation (16 atoms): 12 s on 4 vCPUs (AMD EPYC).", "VASP, rVV10 relaxation (16 atoms, 36 k-points, 3 steps): 2.9 min on 32 vCPUs (AMD EPYC).", "VASP, rVV10 single point with band energies (16 atoms, 54 k-points, bands at 97 k-points): 8.8 min on 32 vCPUs (Intel Xeon).", "Together these used 9.1 vCPU-hours."]}}